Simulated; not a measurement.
{"material": "amorphous As₃₆Se₆₄", "family": "selector and phase-change alloys", "design": {"base": "Se", "second": "As", "second_percent": 36, "third": null, "third_percent": 0, "fourth": null, "fourth_percent": 0}, "nominal_atomic_percent": {"As": 36.0, "Se": 64.0}, "method": "One cell of this glass, which learned potentials quenched from the melt and DFT then relaxed. One cell's values scatter about the glass's. The melts were cooled under a load, which was chosen to bring six trial glasses near their measured densities. So fast a quench leaves more disorder than a real glass has, and the composition may really crystallise or unmix. VASP then calculated the cells in r²SCAN+rVV10 at one k-point, without spin. A cell counts as relaxed if no force is over 0.15 eV/Å. A learned potential proposes how the ions follow a strain or a field, and directions in which it slides are pinned. That can leave one cell's modulus a fifth too high. The moduli are Voigt's averages, an upper bound. Neighbours are counted within 0.4 Å of the sum of their covalent radii but not across four-membered rings, and their means are over the atoms. The mean bond length averages each kind of bond's median. The formation energy is from the elements' crystals and molecules, whose runs had their own cutoff and k-meshes, with no correction. The electrons' responses are plain r²SCAN's. The spectrum is of independent electrons on a finer mesh, with the empty bands raised by HSE06's shift. Tauc's line is fitted where α is 100,000 to 400,000 per cm. The index is at 1550 nm, from that spectrum alone. The index leaves out the defects' absorption, below the Tauc gap or under 0.25 eV in r²SCAN. A nearly gapless cell's index can be a fifth from the others'.", "check_against_measurements": {"summary": "Against measurements on chalcogenide films and glasses, this method's mean error, and its root-mean-square error in a change, were: density 3% low and 4% (32 cases, and 1 with no value); Young's modulus 14% low and 20% (32 cases); index 7% high and 11% (18 cases); dielectric constant κ 4% high and 24% (8 cases, and 2 with no value); Tauc gap 22% low and 29% (27 cases). Over amorphous materials of all sorts, they were 1% high and 2% for 50 bond lengths, and 1% high and 13% for 53 coordination numbers. Between like materials the Tauc gap did no better than predicting no change. There were too few cases to judge dielectric constant κ. No formation energy or thermal conductivity was compared.", "properties": {"density": {"bar": "met", "least_change_taken_as_resolved": "10%"}, "Young's modulus": {"bar": "missed, with an error in a change of 20%, against a bar of 13% and 44% for predicting no change", "least_change_taken_as_resolved": "22%"}, "refractive index": {"bar": "missed, with an error in a change of 11%, against a bar of 3.5% and 22% for predicting no change", "least_change_taken_as_resolved": "13%"}, "mean bond length": {"bar": "missed, with an error in a change of 2.7% among films, against a bar of 2% and 22% for predicting no change", "least_change_taken_as_resolved": "4%"}, "mean coordination number": {"bar": "missed, with an error in a change of 13% (15% among films), against a bar of 10% and 69% for predicting no change", "least_change_taken_as_resolved": "17%"}}, "failed": {"Tauc gap, between like materials": "an error in a change of 29%, against a bar of 9% and 24% for predicting no change"}}, "atoms_in_the_cell": {"As": 36, "Se": 64}, "density_g_per_cm3": 4.376, "youngs_modulus_gpa": 14.448, "mean_coordination": 2.36, "mean_bond_length_angstrom": 2.423, "formation_energy_ev_per_atom": -0.03, "static_dielectric_constant": 9.637, "refractive_index": 2.763, "tauc_gap_ev": 1.599, "bulk_modulus_gpa": 12.98, "shear_modulus_gpa": 5.496, "electronic_dielectric_constant": 7.376, "hse06_gap_between_levels_at_gamma_ev": 1.84, "failures": [], "structure_from_the_learned_potential": {"cubic_cell_side_angstrom": 14.308, "positions_angstrom": {"As": [[1.882, 5.841, 12.477], [1.491, 10.187, 8.995], [0.54, 2.533, 4.543], [11.007, 4.147, 6.736], [8.002, 8.757, 14.173], [10.01, 2.325, 3.794], [12.896, 6.509, 12.392], [6.137, 14.104, 9.844], [12.698, 1.451, 11.446], [6.567, 4.301, 1.603], [9.736, 5.115, 9.985], [4.791, 9.296, 1.335], [9.084, 10.29, 6.351], [0.845, 13.35, 7.204], [10.859, 9.081, 3.521], [8.449, 5.209, 13.31], [10.256, 9.244, 9.508], [1.74, 0.788, 11.271], [6.878, 0.645, 6.432], [5.276, 8.167, 11.967], [12.868, 11.281, 5.507], [11.306, 9.742, 13.275], [6.695, 8.083, 5.582], [4.919, 3.089, 11.403], [4.803, 10.706, 9.806], [3.251, 12.868, 1.329], [7.579, 13.697, 14.119], [2.276, 11.998, 5.659], [0.745, 6.571, 8.76], [9.409, 13.567, 11.13], [13.558, 8.148, 1.194], [14.056, 5.648, 5.816], [3.775, 9.227, 3.627], [2.077, 10.954, 13.148], [8.928, 5.727, 4.269], [6.355, 5.961, 9.294]], "Se": [[12.669, 6.81, 9.142], [0.663, 10.738, 4.446], [7.362, 7.413, 10.983], [14.142, 3.272, 1.327], [8.586, 3.456, 0.653], [9.357, 0.679, 13.104], [1.378, 4.775, 4.29], [11.665, 13.831, 10.351], [0.032, 1.568, 9.703], [4.703, 1.708, 9.427], [4.297, 2.581, 5.215], [1.528, 11.194, 1.219], [5.682, 13.238, 7.647], [11.026, 3.352, 9.055], [11.912, 1.015, 3.037], [10.558, 1.886, 6.107], [4.013, 8.397, 9.912], [6.934, 8.464, 1.995], [9.583, 7.001, 0.211], [2.731, 2.737, 12.4], [4.17, 6.854, 4.002], [13.285, 13.663, 5.744], [5.338, 11.639, 1.526], [14.248, 4.574, 11.859], [1.304, 1.781, 2.386], [12.541, 11.781, 13.652], [8.627, 13.61, 5.385], [8.768, 5.115, 6.611], [3.056, 10.251, 7.142], [1.68, 7.711, 1.431], [8.613, 14.054, 1.916], [2.704, 11.872, 10.258], [14.234, 11.473, 12.067], [9.628, 10.45, 0.569], [5.492, 0.67, 4.485], [14.009, 11.58, 8.358], [12.97, 7.889, 3.523], [8.338, 0.734, 9.501], [11.514, 11.416, 3.493], [4.278, 5.142, 10.188], [0.074, 0.62, 12.987], [7.454, 9.035, 7.65], [0.351, 4.403, 7.836], [2.276, 1.674, 6.009], [10.399, 4.353, 12.185], [5.176, 2.27, 1.51], [7.468, 12.678, 3.559], [5.637, 10.538, 12.099], [12.268, 1.86, 0.902], [5.575, 10.128, 4.942], [9.618, 10.244, 11.593], [3.194, 13.112, 13.242], [12.757, 6.037, 0.49], [7.148, 4.092, 3.937], [10.666, 8.507, 5.876], [10.964, 4.539, 3.616], [2.125, 5.583, 0.647], [10.148, 11.309, 8.243], [12.61, 9.027, 9.992], [5.689, 1.009, 13.942], [0.954, 7.606, 6.576], [0.607, 7.895, 12.337], [4.76, 6.852, 6.27], [7.621, 3.966, 9.719]]}}, "structure_relaxed_by_dft": {"cubic_cell_side_angstrom": 14.328, "positions_angstrom": {"As": [[1.721, 5.726, 12.414], [1.375, 10.245, 9.24], [0.682, 2.37, 4.294], [11.051, 4.164, 6.773], [7.99, 8.923, 14.183], [9.931, 2.3, 3.911], [12.774, 6.464, 12.421], [6.095, 14.178, 9.911], [12.586, 1.357, 11.616], [6.493, 4.398, 1.791], [9.694, 5.109, 10.099], [4.799, 9.745, 1.373], [9.179, 10.108, 6.267], [0.839, 13.381, 7.482], [11.193, 9.121, 3.516], [8.283, 5.161, 13.397], [10.305, 9.208, 9.503], [1.652, 0.777, 11.293], [7.002, 0.468, 6.517], [5.538, 8.581, 11.935], [13.183, 11.43, 5.406], [11.399, 9.701, 13.24], [6.659, 7.964, 5.528], [4.866, 3.086, 11.361], [4.763, 10.592, 9.36], [2.884, 13.035, 1.286], [7.323, 13.768, 14.276], [2.467, 12.078, 5.963], [0.846, 6.768, 8.506], [9.216, 13.607, 11.276], [13.795, 8.259, 1.079], [14.255, 5.328, 5.659], [3.786, 9.302, 3.644], [2.118, 10.894, 13.063], [9.013, 5.805, 4.317], [6.305, 5.979, 9.32]], "Se": [[12.798, 6.797, 9.079], [1.003, 11.357, 4.249], [7.43, 7.342, 11.01], [13.891, 3.174, 1.268], [8.478, 3.502, 0.836], [8.987, 0.809, 13.144], [1.685, 4.562, 4.221], [11.51, 13.775, 10.56], [14.163, 1.53, 9.818], [4.658, 1.721, 9.374], [4.412, 2.386, 5.3], [1.46, 11.088, 1.06], [5.64, 13.191, 7.757], [11.131, 3.473, 9.147], [11.805, 0.948, 3.166], [10.375, 1.913, 6.277], [3.982, 8.379, 10.055], [6.99, 9.066, 2.034], [9.387, 6.998, 0.231], [2.665, 2.748, 12.401], [4.164, 6.887, 3.931], [13.36, 13.79, 5.955], [4.948, 12.071, 2.088], [14.06, 4.47, 11.937], [1.215, 1.693, 2.038], [12.644, 11.747, 13.639], [8.77, 13.471, 5.464], [8.907, 5.314, 6.708], [2.654, 9.977, 7.204], [1.896, 7.673, 1.232], [8.717, 13.986, 1.858], [2.861, 11.979, 10.101], [14.273, 11.435, 12.009], [9.753, 10.453, 0.525], [5.779, 0.648, 4.477], [13.921, 11.599, 8.504], [13.377, 8.091, 3.468], [8.321, 0.703, 9.505], [11.688, 11.522, 3.524], [4.235, 5.16, 10.264], [0.061, 0.495, 13.056], [7.593, 8.821, 7.585], [0.659, 4.48, 7.847], [2.359, 1.282, 5.674], [10.242, 4.242, 12.316], [5.034, 2.365, 1.786], [7.789, 12.534, 3.555], [6.121, 10.847, 11.425], [12.05, 1.702, 0.964], [5.56, 10.084, 5.073], [9.755, 10.305, 11.563], [3.237, 13.044, 13.209], [12.768, 6.21, 0.557], [7.136, 4.258, 4.131], [10.975, 8.501, 5.845], [10.973, 4.486, 3.687], [2.01, 5.469, 0.559], [10.097, 11.229, 8.171], [12.64, 8.974, 10.021], [5.477, 1.137, 14.215], [0.879, 7.504, 6.196], [0.462, 7.814, 12.31], [4.703, 6.772, 6.213], [7.584, 3.968, 9.703]]}}, "run_times": ["melt and quench on a learned NEP in LAMMPS, and an anneal on PET-MAD-S 1.6, 6 runs (100 atoms): 827 to 885 s each on 4 vCPUs (AMD EPYC, Intel Xeon).", "r²SCAN+rVV10 relaxation in VASP, 6 runs (100 atoms): 486 to 1,568 s each on 16 vCPUs (AMD EPYC).", "r²SCAN response to a field in VASP, 4 runs (100 atoms): 965 to 2,061 s each on 16 vCPUs (AMD EPYC).", "r²SCAN+rVV10 force constants in VASP, 4 runs (100 atoms): 371 to 847 s each on 16 vCPUs (AMD EPYC, Intel Xeon).", "r²SCAN+rVV10 elastic constants in VASP, 6 runs (100 atoms): 605 to 753 s each on 16 vCPUs (AMD EPYC, Intel Xeon).", "HSE06 levels in VASP, 4 runs (100 atoms): 133 to 297 s each on 16 vCPUs (AMD EPYC).", "r²SCAN optical spectrum in VASP, 4 runs (100 atoms): 310 to 749 s each on 16 vCPUs (AMD EPYC, Intel Xeon)."]}